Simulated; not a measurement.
{"formula": "Sc2ZrN2", "space_group": "R-3m", "property": "electric field gradients and quadrupole couplings", "method": {"name": "r²SCAN", "program": "dft", "known_error": "In our tests on 74 crystals, none a known magnet or with a U, 83 quadrupole couplings lay typically 10% from the measured ones, but small ones can be far off, and in four salts with nearly degenerate d orbitals Fe's Mössbauer splittings were mostly 1.6 to 3 times too large."}, "notes": ["The gradients are for atoms at rest. Vzz is the tensor's principal value of largest size. A coupling is the size of eQVzz/h, for the isotope's tabulated quadrupole moment Q (Stone, IAEA, INDC(NDS)-0833, 2021).", "The gradients are those of the magnetic state, whose order, uneven filling of the orbitals or slight distortion can give a site a gradient or an asymmetry that the structure's symmetry forbids. Where it makes a site's atoms differ, the largest is given. An NQR line leaves out the hyperfine field of that order, which would split it."], "caution": "Some of these results are doubtful; see the notes after them.", "structure": {"cell": {"a": 3.234, "c": 23.942}, "sites": [["Sc", "6c", 0, 0, 0.2282], ["Zr", "3a", 0, 0, 0], ["N", "6c", 0, 0, 0.3898]], "relaxed_in": "r²SCAN", "starting_structure": "a calculated one from the Alexandria database"}, "values": {"sites": {"Sc": {"Vzz_1e21_V_per_m2": -0.13, "asymmetry": 0.0, "Vzz_axis": "along c", "isotope": "45Sc", "quadrupole_coupling_size_MHz": 0.682, "highest_NQR_line_MHz": 0.146}, "Zr": {"Vzz_1e21_V_per_m2": 0.0}, "N": {"Vzz_1e21_V_per_m2": 0.23, "asymmetry": 0.0, "isotope": "14N", "quadrupole_coupling_size_MHz": 0.113, "highest_NQR_line_MHz": 0.085}}}, "ground_state": {"method": "r²SCAN", "program": "dft", "energy_above_hull_meV_per_atom": 65, "magnetic_order": "antiferromagnetic"}, "notes_on_the_results": {"notes": ["At Zr, Vzz is under 0.005 in size, and is counted as zero.", "At N, a coarser mesh of k-points may change the gradient by up to a quarter, or by 0.04 × 10²¹ V/m² where it is small.", "The remaining notes are on the crystal's structure and ground state.", "Only some starts reach its moments, and DFT often gives such a metal moments that the real one lacks, so this one's may not be real."]}, "run_times": {"this_property": ["r²SCAN single point with electric field gradients, 2 runs (5 atoms, spin-polarised): 35 s (3,200 k-points) and 68 s (6,272 k-points) on 16 vCPUs (AMD EPYC)."]}}